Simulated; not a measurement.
{"series": "Y through sheets with a six-atom hole (one ring) whose 6 rim atoms each carry one H", "what_changes": "the sheet", "about": "These values are gathered from the members' own records, and the series may have further members that aren't given here. A pair of members is compared in the methods that have both. The methods disagree on it if two put it in opposite orders, each by more than any stated margin, and it's otherwise too close to tell if one is within that margin. Signs are counted likewise. A percentage is null where the mean size is within the margin. Agreement between methods doesn't show that they're right.", "quantities": [{"quantity": "the barrier for one neutral atom to pass through, from where it lands on the upper face (0 where it falls into the opening; a low one can hide a deep trap, as it leaves out the energy to get away), in eV", "methods_and_checks": ["Plane-wave PAW DFT in our DFT code, on a neutral, free-standing sheet. r²SCAN+rVV10 (in TaS₂ and NbS₂, rev-vdW-DF2) relaxed the minima and paths, which the learned potential PET-MAD-S 1.6 proposed, and the other functionals are single points at its structures. The barriers are unchecked, as we found no measured one for a metal's passage through a known opening. Against related measurements, mostly on supported sheets or bulk crystals, r²SCAN+rVV10 missed two of our marks. Taking a top under the free atom's energy plus 0.3 eV as passable, it gave 4 of 5 reported outcomes (3 of them inferred with DFT's help), but not the only one that was blocked, Au at bilayer silica. For K on graphene it gave a binding 46% (0.46 eV) stronger, and a height just over 7% lower, than those on graphite, against marks of 25% and 7%. It met our marks on 6 bond lengths in graphene's holes (1.2% off on average; 4 are EXAFS fits of N-doped carbon powders) and on adatoms' sites and magnetism (5 of 6 right, but not Co's site). The search can miss a lower path or minimum. A second one, with other random starts and twice the effort, moved 5 of 58 random cases' barriers by over 0.1 eV: one down by 0.4 eV (53%), and four up by 8 to 14%. Another learned potential led DFT to a barrier over 0.1 eV lower in 2 of 27 (by 4 to 5%), and to such a deeper minimum in 1 of 28 (by 7% of its binding). Cells about twice as large moved 10 barriers by 0.05 eV on average (1.5% of their mean, but 45% of the smallest), and their binding energies by up to 7%, though the cases that depend most on the k-mesh weren't among them. In 4 cases VASP, on the same structures, differed by up to 0.02 eV in the barrier (at most 8%) and up to 0.13 eV in the binding energy (29% of that one)."], "members": [{"member": "graphene", "r²SCAN+rVV10": 1.07, "HSE06+rVV10": 1.38, "rev-vdW-DF2": 1.14, "RPBE": 1.11}, {"member": "monolayer h-BN", "note": "In r²SCAN+rVV10 the cell's moment is 1 μB at the upper landing and 3 at the top, so the barrier assumes that the spin changes freely on the way.", "r²SCAN+rVV10": 0.59, "HSE06+rVV10": 0.76, "rev-vdW-DF2": 0.76, "RPBE": 0.61}], "agreement": {"margin": 0.1, "all methods": {"on_each_member's_sign": {"agree": 2, "disagree": 0}, "on_each_pair's_order": {"agree": 1, "disagree": 0}}, "HSE06+rVV10 against r²SCAN+rVV10": {"on_each_member's_sign": {"agree": 2, "disagree": 0}, "on_each_pair's_order": {"agree": 1, "disagree": 0}, "mean_difference": 0.24, "mean_absolute_difference_as_percent_of_the_mean_size": 28.9, "mean_absolute_difference_in_changes_between_members_as_percent_of_their_mean_size": 29.2}, "rev-vdW-DF2 against r²SCAN+rVV10": {"on_each_member's_sign": {"agree": 2, "disagree": 0}, "on_each_pair's_order": {"agree": 1, "disagree": 0}, "mean_difference": 0.12, "mean_absolute_difference_as_percent_of_the_mean_size": 14.5, "mean_absolute_difference_in_changes_between_members_as_percent_of_their_mean_size": 20.8}, "RPBE against r²SCAN+rVV10": {"on_each_member's_sign": {"agree": 2, "disagree": 0}, "on_each_pair's_order": {"agree": 1, "disagree": 0}, "mean_difference": 0.03, "mean_absolute_difference_as_percent_of_the_mean_size": 3.6, "mean_absolute_difference_in_changes_between_members_as_percent_of_their_mean_size": 4.2}}}, {"quantity": "the atom's binding energy in the deepest minimum that was found at the opening with the sheet's atoms in their places, from the free atom (positive where it binds), in eV", "methods_and_checks": ["Plane-wave PAW DFT in our DFT code, on a neutral, free-standing sheet. r²SCAN+rVV10 (in TaS₂ and NbS₂, rev-vdW-DF2) relaxed the minima and paths, which the learned potential PET-MAD-S 1.6 proposed, and the other functionals are single points at its structures. The barriers are unchecked, as we found no measured one for a metal's passage through a known opening. Against related measurements, mostly on supported sheets or bulk crystals, r²SCAN+rVV10 missed two of our marks. Taking a top under the free atom's energy plus 0.3 eV as passable, it gave 4 of 5 reported outcomes (3 of them inferred with DFT's help), but not the only one that was blocked, Au at bilayer silica. For K on graphene it gave a binding 46% (0.46 eV) stronger, and a height just over 7% lower, than those on graphite, against marks of 25% and 7%. It met our marks on 6 bond lengths in graphene's holes (1.2% off on average; 4 are EXAFS fits of N-doped carbon powders) and on adatoms' sites and magnetism (5 of 6 right, but not Co's site). The search can miss a lower path or minimum. A second one, with other random starts and twice the effort, moved 5 of 58 random cases' barriers by over 0.1 eV: one down by 0.4 eV (53%), and four up by 8 to 14%. Another learned potential led DFT to a barrier over 0.1 eV lower in 2 of 27 (by 4 to 5%), and to such a deeper minimum in 1 of 28 (by 7% of its binding). Cells about twice as large moved 10 barriers by 0.05 eV on average (1.5% of their mean, but 45% of the smallest), and their binding energies by up to 7%, though the cases that depend most on the k-mesh weren't among them. In 4 cases VASP, on the same structures, differed by up to 0.02 eV in the barrier (at most 8%) and up to 0.13 eV in the binding energy (29% of that one)."], "members": [{"member": "graphene", "r²SCAN+rVV10": 2.16, "HSE06+rVV10": 2.16, "rev-vdW-DF2": 2.15, "RPBE": 1.51}, {"member": "monolayer h-BN", "r²SCAN+rVV10": 1.03, "HSE06+rVV10": 0.88, "rev-vdW-DF2": 1.01, "RPBE": 0.36}], "agreement": {"margin": 0.1, "all methods": {"on_each_member's_sign": {"agree": 2, "disagree": 0}, "on_each_pair's_order": {"agree": 1, "disagree": 0}}, "HSE06+rVV10 against r²SCAN+rVV10": {"on_each_member's_sign": {"agree": 2, "disagree": 0}, "on_each_pair's_order": {"agree": 1, "disagree": 0}, "mean_difference": -0.075, "mean_absolute_difference_as_percent_of_the_mean_size": 4.7, "mean_absolute_difference_in_changes_between_members_as_percent_of_their_mean_size": 13.3}, "rev-vdW-DF2 against r²SCAN+rVV10": {"on_each_member's_sign": {"agree": 2, "disagree": 0}, "on_each_pair's_order": {"agree": 1, "disagree": 0}, "mean_difference": -0.015, "mean_absolute_difference_as_percent_of_the_mean_size": 0.9, "mean_absolute_difference_in_changes_between_members_as_percent_of_their_mean_size": 0.9}, "RPBE against r²SCAN+rVV10": {"on_each_member's_sign": {"agree": 2, "disagree": 0}, "on_each_pair's_order": {"agree": 1, "disagree": 0}, "mean_difference": -0.66, "mean_absolute_difference_as_percent_of_the_mean_size": 41.4, "mean_absolute_difference_in_changes_between_members_as_percent_of_their_mean_size": 1.8}}}]}